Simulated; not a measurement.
{"formula": "Li2O2", "space_group": "Immm", "property": "effective masses", "method": {"name": "r²SCAN without spin–orbit coupling or phonons, as the bare bands' conductivity masses, averaged over each edge's carriers at 300 K", "program": "The DFT code and BoltzTraP2 26.3.1", "known_error": "In our tests against HSE06 with spin–orbit coupling, r²SCAN's mean masses were 8% off for the electrons of 12 semiconductors and 13% off for the holes of nine, which were mostly too light."}, "notes": ["A carrier's mass is the harmonic mean over directions.", "The distance to the next band is the least at one k-point, among the states within 0.1 eV of the edge.", "Coordinates of k are in the reciprocal axes of the conventional cell.", "The remaining notes are on the crystal's structure and ground state.", "The gap in r²SCAN is typically 20 to 30% too narrow, by our tests."], "caution": "The crystal's structure or ground state is in some doubt; see the notes after the results.", "structure": {"cell": {"a": 3.053, "b": 4.148, "c": 5.325}, "sites": [["Li", "4i", 0, 0, 0.2821], ["O", "4g", 0, 0.3184, 0]], "relaxed_in": "r²SCAN", "starting_structure": "a guess, made by putting other elements into another crystal's structure, and relaxing or resizing it with learned potentials"}, "values": {"electron_mass_mₑ": 0.77, "electron_masses_by_direction_mₑ": {"along b": 0.31, "along a": 1.9, "along c": 5.5}, "electron_density_of_states_mass_mₑ": 2.2, "effective_density_of_conduction_states_at_300_K_per_cm3": 8.1e+19, "conduction_bottom_at": "near k = (0, 0.5, 0)", "distance_to_the_next_conduction_band_eV": 4.75, "hole_mass_mₑ": 2.1, "hole_masses_by_direction_mₑ": {"along a": 1.2, "along b": 2.4, "along c": 6.5}, "hole_density_of_states_mass_mₑ": 2.5, "effective_density_of_valence_states_at_300_K_per_cm3": 1e+20, "valence_top_at": "zone-boundary point k = (0, 0, 1)", "distance_to_the_next_valence_band_eV": 0.15}, "ground_state": {"method": "r²SCAN", "program": "dft", "energy_above_hull_meV_per_atom": 51, "magnetic_order": "none"}, "notes_on_the_results": {"notes": ["The remaining notes are on the crystal's structure and ground state.", "The crystal lies 51 meV per atom above another structure of this formula, one from the Materials Project in space group P6_3/mmc."]}, "run_times": {"this_property": ["r²SCAN single point with band energies, 5 runs (4 atoms, 288 k-points): from 6 s (bands at 244 k-points) to 7 s (bands at 320 k-points) on 4 vCPUs (AMD EPYC), summing to 33 s.", "BoltzTraP2, band interpolation and Boltzmann transport (4 atoms, 3 bands, 758 irreducible k-points): 20 s on 4 vCPUs (AMD EPYC).", "Together these used 3.5 vCPU-minutes."]}}